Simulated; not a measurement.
{"formula": "NaTlN", "space_group": "C2/m", "property": "orbital make-up of the electronic states", "method": {"name": "r²SCAN, with Löwdin's projections of the states", "program": "our DFT code", "known_error": "In our tests on 61 crystals, our DFT code and VASP agreed within 0.05 eV on a centre and 1 point on a share nine times in ten, but another choice of orbitals often changes a share by 10 to 60% of itself, and typically moves a centre by 0.1 eV, or by 0.3 for an early metal's d and 0.7 for a metal's p."}, "notes": ["Our DFT code projects the states on free atoms' orbitals, made orthogonal by Löwdin's method, and our own script averages over energy, so counts and shares are approximate.", "A shell's centre is the mean energy of the middle 80% of its filled states, over all its element's atoms, and its marks are the means around their 10% and 90% points. Its count includes its share of the bonds, so a formally empty shell has one too.", "Energies are from the Fermi level, and states are counted down to −12 eV, or −17 for Tl 6s. A shell may have gaps between its marks, so its centre is a mean and needn't be a level. Weight in a distant band can pull a mark far out, and the centre too.", "Densities of states are of both spins, and are converged to about 5%, except beside narrow peaks and in dips. Those at the Fermi level are averaged over about 0.1 eV, so beside a steep edge they take in its tail.", "The rest of the states lies in shells that aren't named, such as most elements' outer s, or in no orbital, as between the atoms. Most metals' empty p shells aren't projected on, so their neighbours' counts and shares take in part of that weight.", "These states are calculated without spin–orbit coupling, which would split Tl 6p.", "The remaining notes are on the crystal's structure and ground state.", "r²SCAN makes azides too stable beside N₂. So an azide can seem stable though the real one would release energy by giving off N₂."], "caution": "Some of these results are doubtful; see the notes after them.", "values": {"filled_shells": {"Tl 6s": {"electrons_per_atom": 1.5, "centre_eV": -5.9, "lower_mark_eV": -8.7, "upper_mark_eV": -3.2}, "Tl 6p": {"electrons_per_atom": 1.8, "centre_eV": -2.42, "lower_mark_eV": -7.6, "upper_mark_eV": -0.4}, "N 2p": {"electrons_per_atom": 3.5, "centre_eV": -7.57, "lower_mark_eV": -10.1, "upper_mark_eV": -2.6}}, "states_at_the_fermi_level_per_eV_per_atom": 0.32, "mean_states_per_eV_per_atom_in_ranges_from_the_fermi_level": {"−1.5 to 0 eV": 0.36, "−0.3 to 0 eV": 0.42, "0 to 0.3 eV": 0.34, "0 to 1.5 eV": 0.49}, "shares_at_the_fermi_level_percent": {"N 2p": 40, "Tl 6p": 40, "Tl 6s": 11, "the rest": 9}, "states_at_the_fermi_level_per_eV_per_atom_of_its_element": {"Tl 6s": 0.1, "Tl 6p": 0.39, "N 2p": 0.39}}, "structure": {"cell": {"a": 6.143, "b": 3.46, "c": 11.849, "beta": 90.08}, "sites": [["Na", "4i", 0.1697, 0, 0.3243], ["Tl", "4i", 0.1585, 0, 0.8908], ["N", "4i", 0.4999, 0, 0.5492]], "relaxed_in": "r²SCAN", "starting_structure": "a calculated one from the Alexandria database"}, "ground_state": {"method": "r²SCAN", "program": "our DFT code", "energy_above_hull_meV_per_atom": 45, "magnetic_order": "none"}, "notes_on_the_results": {"notes": ["What a shell has below the lowest energy that is counted, as in the 2s bands of N, O and F, is left out, so its count can be short. That limit may run through a band here, so the marks and centres of N 2p may depend on it.", "Within 1.5 eV of the Fermi level the density of states, per eV and atom and averaged over about 0.1 eV, is highest (0.70) at +1.05 eV. Within 1.5 eV of the Fermi level it is lowest (0.17) at the lower end of that range.", "The remaining notes are on the crystal's structure and ground state.", "The crystal's relaxation began in space group P-1 with 6 atoms in the primitive cell, and ended within 0.03 Å of the higher symmetry of space group C2/m."]}, "run_times": {"this_property": ["Our DFT code, r²SCAN single point with density of states (6 atoms, 432 k-points, 2,772-point k-mesh for the density of states): 47 s on 16 vCPUs (Intel Xeon)."]}}